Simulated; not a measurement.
{"formula": "CaB3O3(OH)5·4H2O", "space_group": "P2_1/c", "property": "the elastic constants, and the bulk, shear and Young's moduli", "method": {"name": "small strains, starting from the crystal as relaxed in r²SCAN+D3", "program": "our DFT code", "run_in": "r²SCAN+D3", "as_run": ["Our DFT code strained the relaxed crystal, in r²SCAN+D3."], "in_general": "The cell is strained slightly along each independent direction, its atoms are relaxed, and the elastic constants are read from the stresses, in the ground state's own method and magnetic order. The moduli are Hill's means for a dense polycrystal at 0 K. They say how a perfect crystal gives at first, and nothing of when it yields or breaks. Our DFT code, VASP or ABINIT gives the forces and stresses, and our own scripts fit the constants to them. Outside our DFT code they also relax the atoms, and they correct VASP's stress for its cutoff.", "caveats": ["The moduli of chains, molecules or separate atoms can depend strongly on how dispersion forces are treated. In our tests on seven such crystals, rVV10 multiplied r²SCAN's bulk modulus by 1.0 to 2.1, most in a noble gas and least in those with hydrogen bonds."]}, "notes": ["Our DFT code strained the relaxed crystal, in r²SCAN+D3.", "The moduli of chains, molecules or separate atoms can depend strongly on how dispersion forces are treated. In our tests on seven such crystals, rVV10 multiplied r²SCAN's bulk modulus by 1.0 to 2.1, most in a noble gas and least in those with hydrogen bonds."], "structure": {"cell": {"a": 8.263, "b": 11.927, "c": 10.512, "beta": 114.36}, "sites": [["Ca", "4e", 0.1534, 0.1332, 0.0315], ["H", "4e", 0.0223, 0.7064, 0.7882], ["H", "4e", 0.1934, 0.7376, 0.0197], ["H", "4e", 0.2302, -0.0277, 0.4523], ["H", "4e", 0.167, 0.1171, 0.5849], ["H", "4e", 0.2994, 0.0924, 0.3224], ["H", "4e", 0.336, 0.5977, 0.6434], ["H", "4e", 0.3378, 0.6091, 0.8321], ["H", "4e", 0.3532, 0.1613, 0.5999], ["H", "4e", 0.3923, 0.0944, 0.893], ["H", "4e", 0.355, 0.7359, 0.8083], ["H", "4e", 0.3539, 0.2199, 0.3348], ["H", "4e", 0.432, 0.6201, 0.1691], ["H", "4e", 0.4889, 0.6473, 0.4701], ["B", "4e", 0.0199, 0.5363, 0.7593], ["B", "4e", 0.1794, 0.6028, 0.4319], ["B", "4e", 0.2226, 0.5699, 0.2118], ["O", "4e", -0.0092, 0.6529, 0.7121], ["O", "4e", 0.0249, 0.5311, 0.3662], ["O", "4e", 0.0913, 0.0072, 0.6656], ["O", "4e", 0.1091, 0.7107, 0.455], ["O", "4e", 0.2085, 0.5174, 0.8547], ["O", "4e", 0.2252, 0.175, 0.5532], ["O", "4e", 0.2756, 0.6212, 0.3393], ["O", "4e", 0.3066, 0.5947, 0.1255], ["O", "4e", 0.3013, 0.5494, 0.5613], ["O", "4e", 0.351, 0.1515, 0.2825], ["O", "4e", 0.3945, 0.157, 0.9518], ["O", "4e", 0.4114, 0.6644, 0.8078]], "relaxed_in": "r²SCAN+D3", "starting_structure": "one from the Crystallography Open Database (Clark, Acta Crystallographica, 1959, doi:10.1107/S0365110X59000457), to which we added H by geometry"}, "values": {"bulk_modulus_in_GPa": 33, "shear_modulus_in_GPa": 14, "Young's_modulus_in_GPa": 37}, "notes_on_the_results": {"notes": ["Elastic constants in GPa (atoms relaxed under strains of about 1%, x along a and y in the plane of a and b): C₁₁ = 58.7, C₁₂ = 17.9, C₁₃ = 23.6, C₂₂ = 52.4, C₂₃ = 26.4, C₃₃ = 55.9, C₄₄ = 22.2, C₅₅ = 9.7, C₆₆ = 14.2, C₁₅ = 0.6, C₂₅ = 0.4, C₃₅ = −8.6, C₄₆ = −2.8.", "A polycrystal, by Hill's mean: bulk modulus 33.3 GPa, shear modulus 14.3 GPa, Young's modulus 37.5 GPa, Poisson's ratio 0.31."]}, "run_times": {"this_calculation": ["Our DFT code, r²SCAN+D3 relaxation in a fixed cell for the elastic constants, 9 runs (116 atoms, 20 k-points): from 27 s (4 steps) to 2.2 min (8 steps) on 16 vCPUs, summing to 11 min."]}}